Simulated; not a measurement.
{"series": "NiCp(NO)* → Ni(Cp)* + NO* (Cp is cyclopentadienyl, C5H5), on the clean faces of conductors", "what_changes": "the face", "about": "These values are gathered from the members' own records, and the series may have further members that aren't given here. A pair of members is compared in the methods that have both. The methods disagree on it if two put it in opposite orders, each by more than any stated margin, and it's otherwise too close to tell if one is within that margin. Signs are counted likewise. A percentage is null where the mean size is within the margin. Agreement between methods doesn't show that they're right.", "quantities": [{"quantity": "the reaction's energy, in eV", "methods_and_checks": ["Plane-wave PAW DFT. rev-vdW-DF2 made the structures and vibrations, from starts that learned potentials proposed, and r²SCAN+rVV10, optB88-vdW and RPBE are single points on those structures. optB88-vdW is close kin to rev-vdW-DF2, so their agreement shows little, and RPBE has no dispersion, so it binds large fragments too weakly. A star marks what is adsorbed. Each fragment is alone in its cell on a clean face, where a film that grows is crowded and rough. Energies are electronic, with no zero-point energy unless they say so. Against 9 binding energies of H, O and small molecules on Ru, Rh and Ir, derived from measurements, the mean absolute error was 0.33 eV (29% of the mean size) in rev-vdW-DF2, 0.49 (43%) in r²SCAN+rVV10, 0.33 (29%) in optB88-vdW and 0.29 (25%) in RPBE. In rev-vdW-DF2, all of them were too strong. RPBE's error is mostly that of NH₃ and two alkanes, which it binds too weakly or not at all. In rev-vdW-DF2, 7 differences between them of over 0.2 eV (0.61 on average) were 25% off, and 100% had the right sign. So rev-vdW-DF2 missed our pass mark (0.2 eV and 25%, with differences under 50% off and 85% right in sign). Trends between faces are barely tested. No measured case had a halogen, a precursor or a large ligand, or was on Mo or a compound. In all 26 whole reactions that were checked against tabulated enthalpies (of metal halides, carbonyls and RuO₄), all four methods put the way from the gaseous precursor to the film too far uphill, by a mean 1.6 to 1.9 eV a molecule (47% to 57% of the mean size). Their spread doesn't show this error, and how it's shared among the steps is unknown."], "members": [{"member": "Ni(111)", "rev-vdW-DF2": -0.26, "r²SCAN+rVV10": -0.06, "optB88-vdW": -0.25, "RPBE": -0.53}, {"member": "NiAl(100)", "note": "NiCp(NO)* has a ring that lies on the slab, and holds its Ni by only one carbon, so it's well on the way to splitting.", "rev-vdW-DF2": -1.61, "r²SCAN+rVV10": -1.72, "optB88-vdW": -1.6, "RPBE": -1.86}, {"member": "NiAl(110)", "rev-vdW-DF2": 0.05, "r²SCAN+rVV10": 0.05, "optB88-vdW": 0.06, "RPBE": 0.17}, {"member": "NiSi(010)", "rev-vdW-DF2": -0.76, "r²SCAN+rVV10": -0.9, "optB88-vdW": -0.61, "RPBE": -0.42}, {"member": "NiSi(111)", "rev-vdW-DF2": -0.96, "r²SCAN+rVV10": -1.04, "optB88-vdW": -0.95, "RPBE": -0.72}, {"member": "NiSi₂(111)", "note": "NO* moves an atom of the slab by 0.84 Å, so it doesn't simply lie on the face as that was cut.", "rev-vdW-DF2": -0.44, "r²SCAN+rVV10": -0.25, "optB88-vdW": -0.45, "RPBE": -0.32}, {"member": "Ni₂Al₃(10-11)", "rev-vdW-DF2": -2.36, "r²SCAN+rVV10": -2.59, "optB88-vdW": -2.36, "RPBE": -2.24}, {"member": "δ-Ni₂Si(100)", "note": "NiCp(NO)* has a ring that lies on the slab, and holds its Ni by only one carbon, so it's well on the way to splitting.", "rev-vdW-DF2": 0.0, "r²SCAN+rVV10": -0.01, "optB88-vdW": 0.02, "RPBE": -0.16}], "agreement": {"margin": 0.05, "all methods but RPBE": {"on_each_member's_sign": {"agree": 6, "disagree": 0, "too_close_to_tell": 2}, "on_each_pair's_order": {"agree": 26, "disagree": 0, "too_close_to_tell": 2}}, "all methods": {"on_each_member's_sign": {"agree": 6, "disagree": 0, "too_close_to_tell": 2}, "on_each_pair's_order": {"agree": 24, "disagree": 2, "too_close_to_tell": 2}}, "r²SCAN+rVV10 against rev-vdW-DF2": {"on_each_member's_sign": {"agree": 6, "disagree": 0, "too_close_to_tell": 2}, "on_each_pair's_order": {"agree": 26, "disagree": 0, "too_close_to_tell": 2}, "mean_difference": -0.0225, "mean_absolute_difference_as_percent_of_the_mean_size": 14.9, "mean_absolute_difference_in_changes_between_members_as_percent_of_their_mean_size": 18.5}, "optB88-vdW against rev-vdW-DF2": {"on_each_member's_sign": {"agree": 6, "disagree": 0, "too_close_to_tell": 2}, "on_each_pair's_order": {"agree": 27, "disagree": 0, "too_close_to_tell": 1}, "mean_difference": 0.025, "mean_absolute_difference_as_percent_of_the_mean_size": 3.4, "mean_absolute_difference_in_changes_between_members_as_percent_of_their_mean_size": 4.5}, "RPBE against rev-vdW-DF2": {"on_each_member's_sign": {"agree": 6, "disagree": 0, "too_close_to_tell": 2}, "on_each_pair's_order": {"agree": 25, "disagree": 2, "too_close_to_tell": 1}, "mean_difference": 0.0325, "mean_absolute_difference_as_percent_of_the_mean_size": 25.2, "mean_absolute_difference_in_changes_between_members_as_percent_of_their_mean_size": 27.7}}}, {"quantity": "the barrier, as the rise from the reactants to the highest of them, the top and the products, in eV", "methods_and_checks": ["Plane-wave PAW DFT. rev-vdW-DF2 made the structures and vibrations, from starts that learned potentials proposed, and r²SCAN+rVV10, optB88-vdW and RPBE are single points on those structures. optB88-vdW is close kin to rev-vdW-DF2, so their agreement shows little, and RPBE has no dispersion, so it binds large fragments too weakly. A star marks what is adsorbed. Each fragment is alone in its cell on a clean face, where a film that grows is crowded and rough. Energies are electronic, with no zero-point energy unless they say so. Against 15 barriers of small molecules on Ru, Rh, Ir and NiAl, derived from measurements (three are those of functionals that match molecular beams, one of them RPBE), the mean absolute error was 0.41 eV (46% of the mean size) in rev-vdW-DF2, 0.50 (55%) in r²SCAN+rVV10, 0.35 (39%) in optB88-vdW and 0.16 (18%) in RPBE. On average rev-vdW-DF2 put the 7 from the gas 0.56 eV (77%) too low, the 5 splittings on the surface 0.29 eV (31%) too low and the 3 recombinations 0.28 eV (22%) too high. In rev-vdW-DF2, 29 differences between them of over 0.2 eV (0.87 on average) were 58% off, and 86% had the right sign. So rev-vdW-DF2 missed our pass mark (0.2 eV and 25%, with differences under 50% off and 85% right in sign). RPBE met it. Trends between faces are barely tested. No measured case had a halogen, a precursor or a large ligand, or was on Mo or a silicide. In all 26 whole reactions that were checked against tabulated enthalpies (of metal halides, carbonyls and RuO₄), all four methods put the way from the gaseous precursor to the film too far uphill, by a mean 1.6 to 1.9 eV a molecule (47% to 57% of the mean size). Their spread doesn't show this error, and how it's shared among the steps is unknown."], "members": [{"member": "Ni(111)", "rev-vdW-DF2": 0.44, "r²SCAN+rVV10": 0.52, "optB88-vdW": 0.44, "RPBE": 0.38}, {"member": "NiAl(100)", "note": "On the lowest proposed path DFT found no saddle, and its start relaxed straight to the products. NiCp(NO)* has a ring that lies on the slab, and holds its Ni by only one carbon, so it's well on the way to splitting. On PET-MAD the molecule broke as it landed in 32 of 112 tries, so it probably also has a faster way to split than this one.", "rev-vdW-DF2": 0.01, "r²SCAN+rVV10": 0.17, "optB88-vdW": 0.0, "RPBE": 0.08}, {"member": "NiAl(110)", "rev-vdW-DF2": 0.6, "r²SCAN+rVV10": 0.63, "optB88-vdW": 0.61, "RPBE": 0.66}, {"member": "NiSi(010)", "rev-vdW-DF2": 0.29, "r²SCAN+rVV10": 0.28, "optB88-vdW": 0.28, "RPBE": 0.3}, {"member": "NiSi(111)", "rev-vdW-DF2": 0.27, "r²SCAN+rVV10": 0.36, "optB88-vdW": 0.28, "RPBE": 0.31}, {"member": "NiSi₂(111)", "note": "NO* moves an atom of the slab by 0.84 Å, so it doesn't simply lie on the face as that was cut.", "rev-vdW-DF2": 0.45, "r²SCAN+rVV10": 0.51, "optB88-vdW": 0.55, "RPBE": 0.41}, {"member": "Ni₂Al₃(10-11)", "note": "On the lowest proposed path DFT couldn't converge this step's saddle, so the barrier is only an estimate, which may be too high or too low. Further bonds part past its top. On PET-MAD the molecule broke as it landed in 25 of 112 tries, so it probably also has a faster way to split than this one.", "rev-vdW-DF2": 0.33, "r²SCAN+rVV10": 0.38, "optB88-vdW": 0.36, "RPBE": 0.37}, {"member": "δ-Ni₂Si(100)", "note": "NiCp(NO)* has a ring that lies on the slab, and holds its Ni by only one carbon, so it's well on the way to splitting.", "rev-vdW-DF2": 0.61, "r²SCAN+rVV10": 0.67, "optB88-vdW": 0.6, "RPBE": 0.44}], "agreement": {"margin": 0.05, "all methods but RPBE": {"on_each_member's_sign": {"agree": 7, "disagree": 0, "too_close_to_tell": 1}, "on_each_pair's_order": {"agree": 22, "disagree": 0, "too_close_to_tell": 6}}, "all methods": {"on_each_member's_sign": {"agree": 7, "disagree": 0, "too_close_to_tell": 1}, "on_each_pair's_order": {"agree": 20, "disagree": 0, "too_close_to_tell": 8}}, "r²SCAN+rVV10 against rev-vdW-DF2": {"on_each_member's_sign": {"agree": 7, "disagree": 0, "too_close_to_tell": 1}, "on_each_pair's_order": {"agree": 23, "disagree": 0, "too_close_to_tell": 5}, "mean_difference": 0.065, "mean_absolute_difference_as_percent_of_the_mean_size": 18.0, "mean_absolute_difference_in_changes_between_members_as_percent_of_their_mean_size": 24.5}, "optB88-vdW against rev-vdW-DF2": {"on_each_member's_sign": {"agree": 7, "disagree": 0, "too_close_to_tell": 1}, "on_each_pair's_order": {"agree": 23, "disagree": 0, "too_close_to_tell": 5}, "mean_difference": 0.015, "mean_absolute_difference_as_percent_of_the_mean_size": 6.0, "mean_absolute_difference_in_changes_between_members_as_percent_of_their_mean_size": 16.1}, "RPBE against rev-vdW-DF2": {"on_each_member's_sign": {"agree": 7, "disagree": 0, "too_close_to_tell": 1}, "on_each_pair's_order": {"agree": 21, "disagree": 0, "too_close_to_tell": 7}, "mean_difference": -0.00625, "mean_absolute_difference_as_percent_of_the_mean_size": 16.3, "mean_absolute_difference_in_changes_between_members_as_percent_of_their_mean_size": 39.6}}}]}